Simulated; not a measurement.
{"formula": "Na3ZnIn3Cl8", "space_group": "R-3m", "property": "relaxed structure and formation energy", "method": {"name": "r²SCAN+rVV10", "program": "dft"}, "notes": ["A learned potential took the relaxation's first steps, and DFT finished it. No distortion of lower symmetry was looked for, except any that an order of spins or orbitals brings, so the crystal may be unstable against one.", "The hull is built from a list of measured and predicted phases of these elements, in the same method. Most of those were relaxed by a learned potential and then loosely by DFT, which in a few left the potential's cell as it was.", "A label such as Cl1 counts that element's sites, in the structure's order.", "The formation energy is relative to bcc Na, hcp Zn, fcc In and Cl₂ molecules.", "Our list of phases has no other structure of this formula, so none was compared.", "The gap of a halide in r²SCAN+rVV10 is typically 25 to 35% too narrow, by our tests."], "structure": {"cell": {"a": 7.88, "c": 22.261}, "sites": [["Na", "9d", 0.5, 0, 0.5], ["Zn", "3b", 0, 0, 0.5], ["In", "9e", 0.5, 0, 0], ["Cl", "6c", 0, 0, 0.2359], ["Cl", "18h", 0.15, 0.85, 0.5639]], "relaxed_in": "r²SCAN+rVV10", "before_relaxation": {"source": "a calculated one from the Alexandria database", "space_group": "R-3m", "cell": {"a": 8.148, "c": 22.28}, "sites": [["Na", "9d", 0.5, 0, 0.5], ["Zn", "3b", 0, 0, 0.5], ["In", "9e", 0.5, 0, 0], ["Cl", "6c", 0, 0, 0.2366], ["Cl", "18h", 0.148, 0.852, 0.564]]}}, "values": {"formation_energy_eV_per_atom": -1.487, "energy_above_hull_meV_per_atom": 67, "cohesive_energy_eV_per_atom": 3.05, "band_gap_eV": 2.54, "gap_is_direct": false, "least_direct_gap_eV": 2.92, "density_g_per_cm3": 3.17, "volume_Å3_per_atom": 26.6, "magnetic_order": "none", "dimensions_of_bonding": 3, "is_polar": false, "nearest_neighbours_Å": {"Zn–Cl": 2.49, "Na–Cl": 2.75, "In–Cl": 3.14}, "neighbours": {"Na": "6 Cl (2 at 2.75 and 4 at 2.79 Å) [NaCl₆ octahedron, angles 78 to 102°]", "Zn": "6 Cl at 2.49 Å [ZnCl₆ octahedron]", "In": "6 Cl (2 at 3.14 and 4 at 3.15 Å)", "Cl1": "3 Na at 2.75 Å and 3 In at 3.14 Å", "Cl2": "1 Zn at 2.49 Å, 2 Na at 2.79 Å and 2 In at 3.15 Å"}, "shortest_distances_of_other_pairs_Å": {"Na–Na": 3.94, "Na–Zn": 3.94, "In–In": 3.94}, "lowest_mixture_of_other_formulas": [{"formula": "Na2ZnCl4", "space_group": "Pnma", "share_of_atoms": 0.467, "formation_energy_eV_per_atom": -1.849, "structure_is_from": "the Materials Project"}, {"formula": "In7Cl9", "space_group": "Pa-3", "share_of_atoms": 0.356, "formation_energy_eV_per_atom": -1.137, "structure_is_from": "the Materials Project"}, {"formula": "NaCl", "space_group": "Fm-3m", "share_of_atoms": 0.133, "formation_energy_eV_per_atom": -2.147, "structure_is_from": "the Materials Project"}, {"formula": "In", "share_of_atoms": 0.044}], "energy_above_that_mixture_meV_per_atom": 67}, "notes_on_the_results": {"notes": ["Through its 6 Cl, Na shares edges with 4 Na, 2 Zn and 4 In, and corners with 6 In. Through its 6 Cl, Zn shares edges with 6 Na and 6 In. Through its 6 Cl, In shares edges with 4 Na, 2 Zn and 4 In, and corners with 6 Na.", "No moments survive from a start with parallel spins.", "The band gap is indirect, from the zone-boundary point k = (0, 0, 1.5) to Γ. The least direct gap lies at the zone-boundary point k = (0, 0, 1.5). Here k is in the reciprocal axes of the conventional cell."], "on_the_method": {"known_error": "On compounds with a large volume per atom in our tests, it missed measured formation enthalpies by 0.06 eV per atom and volumes by 1.7% on average. Its competing phases and elements may have used any of our builds. Put on one zero, their energies agreed within 0.13 meV per atom in nine of ten, but about one magnetic run in fifty ended in another state."}}, "run_times": {"relaxation_and_ground_state": ["The learned potential PET-MAD, first guess at the structure, which DFT may not use (15 atoms): 8 s on 4 vCPUs (Intel Xeon).", "r²SCAN+rVV10 single point (15 atoms, 25 k-points, spin-polarised): 24 s on 4 vCPUs (Intel Xeon).", "r²SCAN+rVV10 relaxation (15 atoms, 25 k-points, 6 steps): 18 s on 4 vCPUs (Intel Xeon).", "r²SCAN+rVV10 relaxation (15 atoms, 100 k-points, 2 steps): 14 s on 16 vCPUs (Intel Xeon).", "r²SCAN+rVV10 single point with band energies (15 atoms, 25 k-points, bands at 38 k-points): 13 s on 16 vCPUs (Intel Xeon).", "r²SCAN+rVV10 single point with band energies (15 atoms, 25 k-points, bands at 6 k-points): 7 s on 4 vCPUs (Intel Xeon).", "Together these used 11 vCPU-minutes."]}}